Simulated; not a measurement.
{"what": "Modifying a surface, as before an etch: added H, on bare Mo(100)", "coverage": "12 H atoms in the cell, which is 15.2 per nm², or 3/2 for each (1×1) cell of the unreconstructed face", "series": "The coverage changes, through 1, 2, 4, 6, 8, 12 and 16 in the cell.", "method": "Plane-wave PAW DFT in our DFT code, with a smooth cutoff centred on 570 eV, a shifted 4×4 mesh, a dipole correction, and Gaussian smearing of 0.2 eV, extrapolated to zero. Slabs and gases were relaxed in r²SCAN+rVV10. RPBE and rev-vdW-DF2 are single points on the r²SCAN+rVV10 structures and lattice, and of those only rev-vdW-DF2 has dispersion. The cell keeps the untreated lattice, so a modified layer can be strained. Energies have no zero-point, thermal or spin–orbit terms, and none is a barrier. Each slab's energy had a search for lower electronic states, spin-polarised ones included. Each gas is the lowest of a few shapes, in each functional's own lowest spin, which needn't be the measured ground state.", "starting_surface": "Mo₅₆, over 79.1 Å². The slab was cut from the bulk crystal, with 7 atomic layers. The lowest 2 are held at the bulk's places. It lacks any reconstruction that needs a larger cell or another number of atoms, which the real clean face can have.", "search": "Basin hopping with short anneals, on the learned potentials PET-MAD-XS and PET-MAD-S (1.6), which have no spin, tried 19,208 structures, with the added atoms on the surface, in its bonds and beneath it. The lowest structures with other added elements were also tried here, first on a learned potential. The surface's own atoms could move, but none was added or lost. A structure didn't count if a molecule had come off (but for a hydride that hydrogen bonds hold), if two like added atoms had bonded, if one lay among the held atoms, or if it stood over 6 Å above the starting top. DFT calculated 16 of them and relaxed 13, with PET-MAD-S choosing the optimiser's steps. The lowest in this cell needn't be the real surface's form, nor one that it can reach.", "known_errors": "This kind's check against measurements passed for structures, and missed for energies and levels. In r²SCAN+rVV10, 25 bond lengths of adatoms on metals, Si and Ge were off by a mean 1.3% (0.03 Å), and the commonest site was right in all 30 layers, though for I on Ni(100) the lowest structure was a rebuilt one, and not the measured overlayer. It overbound H, O, Cl and I on metals by a mean 12% of the bond to the free atom (0.41 eV in 14 cases, against a mark of 8%), and by 28% in the four with a halogen. On those 14, rev-vdW-DF2 erred by 12% and RPBE by 5%. They take the lowest calculated coverage, which can be below the measured one. In r²SCAN+rVV10, eight changes of a work function, ionisation energy or electron affinity were off by a mean 38% (0.51 eV, against a mark of 25%), and 11 of 12 measured signs were right. The largest error was 87% (2.6 eV), for O on diamond, where the search found a rebuilt layer that the real surface needn't have. Against nine measured enthalpies of reactions among main-group gases, the bare electronic energies were off by a mean 2% (0.16 eV) in r²SCAN+rVV10, 8% in RPBE, 5% in rev-vdW-DF2 and 2% in HSE06. Against four of tungsten's fluorides, which also lack spin–orbit coupling, r²SCAN+rVV10 overbound by a mean 7% (0.9 eV). Removal energies haven't been checked against measurements, and aren't etch rates. They can jump by several eV between coverages, with how well the hole heals. Of about 1,600 whose remaining atoms another calculation also reached, a fifth were over 10% lower with the rest in its lowest known form. RPBE's removal energies can be far below the others'. In one test each on Si, TiN and HfO₂, relaxing the slabs in RPBE at its own volume raised them by 1, 5 and 19% (up to 0.65 eV), which closed under a fifth of that difference. A second search, twice as hard and from another seed, ended over 0.05 eV a cell above or below the first in 3 of 78 plain overlayers, and in 33 of 76 rebuilt layers. Those 33 differed by a median 3% of the mean reaction energy (0.04 eV), and four by over 10%. On the same structures and one k-point, VASP differed from our DFT code by a mean 0.7% in both 173 reaction energies (0.01 eV) and 100 removal energies (0.03 eV). ", "doubts": ["Some of these results are doubtful; see the notes after them."], "lowest_structure_in_r²SCAN+rVV10": "The added atoms lie on the surface, and break none of its back bonds.", "reaction_energies_eV (negative is downhill)": [{"reaction": "1/2 H₂(g) → H(surface)", "mean_from_the_starting_surface": {"r²SCAN+rVV10": -0.7, "RPBE": -0.48, "rev-vdW-DF2": -0.62}, "methods_on_its_sign": "they agree", "mean_from_8_to_12_in_the_cell": {"r²SCAN+rVV10": -0.68, "RPBE": -0.44, "rev-vdW-DF2": -0.6}}, {"reaction": "H(g) → H(surface)", "mean_from_the_starting_surface": {"r²SCAN+rVV10": -3.03, "RPBE": -2.76, "rev-vdW-DF2": -3.05}, "methods_on_its_sign": "they agree"}], "taking_off_an_atom": {"about": "The energy to take one atom of the surface into the gas, alone or with ligands from within 5 Å. PET-MAD-S ranked up to 12 unlike atoms that have enough within that reach, mostly with only their own and the nearest others, and DFT relaxed what the easiest of those left behind. That had no further search, so each value is an upper bound on its reaction's energy in this cell. A lone atom was taken from a modified site. Bonds and moves are net changes, since a like atom can drop into the hole. Only these products were tried.", "from_this_surface": [{"leaves_as": "Mo(g)", "its_unpaired_electrons_in_r²SCAN+rVV10": 6, "energy_eV": {"r²SCAN+rVV10": 6.6, "RPBE": 6.16, "rev-vdW-DF2": 7.38}, "methods_on_the_sign": "they agree", "bonds_cut": {"Mo–Mo": 4, "Mo–H": 3}, "net_bonds_gained_by_the_rest": {"Mo–H": 6}, "atoms_tried": 5, "largest_move_of_the_rest_Å": 1.77, "doubts": ["Some of these results are doubtful; see the notes after them."], "notes_on_the_results": {"doubts": ["It's magnetic in r²SCAN+rVV10 (11.0 μB over all atoms) but hardly or not at all in RPBE, so that may be r²SCAN's known excess of magnetism."]}}], "from_the_starting_surface": [{"leaves_as": "Mo(g)", "its_unpaired_electrons_in_r²SCAN+rVV10": 6, "energy_eV": {"r²SCAN+rVV10": 6.42, "RPBE": 5.95, "rev-vdW-DF2": 7.12}, "methods_on_the_sign": "they agree", "bonds_cut": {"Mo–Mo": 6}, "atoms_tried": 3, "largest_move_of_the_rest_Å": 0.22, "doubts": ["Some of these results are doubtful; see the notes after them."], "notes_on_the_results": {"doubts": ["It's magnetic in r²SCAN+rVV10 (11.4 μB over all atoms) but hardly or not at all in RPBE, so that may be r²SCAN's known excess of magnetism."]}}]}, "the_modified_layer": {"about": "All in r²SCAN+rVV10, as means over each group. For the surface's own atoms, two numbers are the values before and after the modification. Bonds are judged by distance. A back bond joins two of the starting surface's atoms, other than H and terminal groups, and counts as broken once it's 25% longer or another atom has gone into it. ICOHP (more negative for a stronger covalent bond, and not a bond energy) and the bond order ICOBI come from our DFT code's own, still provisional projection, and compare only between bonds of the same elements. Bader's charges are left out where their basins are in doubt. Löwdin's depend on the projection, and show only trends.", "added_atoms": [{"atoms": "12 H, bonded to 2 Mo", "height_over_those_Å": 1.02, "Bader_charge_e": -0.4, "Löwdin_charge_e": -0.19, "H–Mo": {"length_Å": 1.862, "ICOHP_eV": -2.24, "ICOBI": 0.36}}], "lowest_and_highest_added_atom_over_the_starting_top_Å": [1.05, 1.11], "mean_distance_to_the_nearest_like_added_atom_Å": {"H": 2.21}, "the_surface's_atoms": [{"atoms": "2 Mo, bonded to 2 H of the added atoms", "rise_Å": -0.01, "Bader_charge_e": [-0.1, 0.34], "change_of_Löwdin_charge_e": 0.2, "back_bonds_an_atom": {"before": 6.0, "kept": 6.0}, "kept_back_bonds": {"to": "Mo", "length_Å": [2.713, 2.829], "ICOHP_eV": [-2.18, -1.84], "ICOBI": [0.605, 0.504]}}, {"atoms": "4 Mo, bonded to 3 H of the added atoms", "rise_Å": 0.05, "Bader_charge_e": [-0.1, 0.54], "change_of_Löwdin_charge_e": 0.27, "back_bonds_an_atom": {"before": 6.0, "kept": 6.0}, "kept_back_bonds": {"to": "Mo", "length_Å": [2.713, 2.851], "ICOHP_eV": [-2.18, -1.76], "ICOBI": [0.605, 0.467]}}, {"atoms": "2 Mo, bonded to 4 H of the added atoms", "rise_Å": 0.11, "Bader_charge_e": [-0.1, 0.72], "change_of_Löwdin_charge_e": 0.32, "back_bonds_an_atom": {"before": 6.0, "kept": 6.0}, "kept_back_bonds": {"to": "Mo", "length_Å": [2.713, 2.868], "ICOHP_eV": [-2.18, -1.59], "ICOBI": [0.605, 0.409]}}], "broken_back_bonds_in_the_cell": 0, "the_cell's_net_and_summed_absolute_moments_μB": {"before": [6.67, 10.8], "after": [6.32, 10.4], "note": "8.6 of that last sum lies on the held atoms at the slab's back, and not in the modified layer."}}, "levels_eV": {"work_function_before_and_after": {"r²SCAN+rVV10": [4.15, 4.91], "RPBE": [3.91, 4.72], "rev-vdW-DF2": [4.36, 5.1]}, "its_change": {"r²SCAN+rVV10": 0.76, "RPBE": 0.81, "rev-vdW-DF2": 0.74}}, "other_structures": {"others_that_r²SCAN+rVV10_relaxed_to_within_0.01_to_0.2_eV_a_cell": 8, "some_with_other_sites_or_bonds (which needn't be the next lowest)": [{"r²SCAN+rVV10_energy_above_this_one_eV_a_cell": 0.27, "added_atoms": "11 H bonded to 2 Mo; 1 H bonded to 3 Mo. Broken bonds of the surface's own: 0."}]}, "structure": {"about": "Relaxed in r²SCAN+rVV10, in Cartesian Å, and without its 32 deepest atoms.", "cell": [[8.893, 0.0, 0.0], [0.0, 8.893, 0.0], [0.0, 0.0, 29.0]], "added": ["H 7.75 1.14 12.41", "H 3.34 5.57 12.41", "H 7.79 5.53 12.38", "H 1.15 5.59 12.38", "H 5.55 7.79 12.38", "H 3.35 1.10 12.38", "H 5.53 1.11 12.37", "H 3.36 3.37 12.37", "H 1.08 1.09 12.37", "H 7.79 7.78 12.36", "H 3.32 7.78 12.36", "H 5.56 5.55 12.35"], "others": ["Mo 6.66 0.01 11.41", "Mo 4.44 6.68 11.40", "Mo 2.28 4.50 11.36", "Mo 8.88 6.63 11.36", "Mo 4.42 2.21 11.34", "Mo 2.24 0.02 11.34", "Mo 8.88 2.12 11.30", "Mo 6.66 4.49 11.29", "Mo 8.89 4.44 9.84", "Mo 0.00 0.01 9.83", "Mo 6.68 6.64 9.83", "Mo 6.67 2.23 9.83", "Mo 2.23 2.21 9.83", "Mo 2.22 6.67 9.83", "Mo 4.43 0.01 9.83", "Mo 4.45 4.45 9.83", "Mo 6.67 0.01 8.28", "Mo 2.22 4.44 8.27", "Mo 4.45 6.67 8.27", "Mo 0.01 6.66 8.26", "Mo 4.45 2.24 8.26", "Mo 8.89 2.23 8.25", "Mo 2.22 8.89 8.25", "Mo 6.67 4.43 8.24"]}, "notes_on_the_results": {"doubts": ["It's magnetic in r²SCAN+rVV10 (10.4 μB over all atoms) but hardly or not at all in RPBE, so that may be r²SCAN's known excess of magnetism.", "Of the starting surface: It's magnetic in r²SCAN+rVV10 (10.8 μB over all atoms) but hardly or not at all in RPBE, so that may be r²SCAN's known excess of magnetism."]}, "run_times": ["r²SCAN+rVV10 relaxation of the starting surface in our DFT code, with other functionals' single points (56 atoms): 2,791 s on 32 vCPUs (AMD EPYC).", "r²SCAN+rVV10 relaxations of a gas in our DFT code, with other functionals' single points, 3 runs (1 to 2 atoms): 29 to 924 s each on 8 vCPUs (AMD EPYC).", "r²SCAN+rVV10 relaxations with the treatment undone, in our DFT code (56 atoms): 2,597 s on 32 vCPUs (AMD EPYC 9755).", "r²SCAN+rVV10 relaxations of the surfaces that products leave behind, in our DFT code, with other functionals' single points, 2 runs (55 to 67 atoms): 1,841 to 2,833 s each on 32 vCPUs (AMD EPYC).", "basin hopping on the learned potentials PET-MAD-XS and PET-MAD-S (1.6), 2 runs (68 atoms): 1,063 to 1,888 s each on 16 vCPUs (AMD EPYC, Intel Xeon).", "r²SCAN+rVV10 relaxations of a coverage's candidates in our DFT code, with other functionals' single points (68 atoms): 9,858 s on 32 vCPUs (AMD EPYC).", "relaxations with a learned potential, and not DFT (68 atoms): 2 s on one shared H100."]}